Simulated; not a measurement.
{"formula": "NbVPd2", "space_group": "P4/mmm", "property": "altermagnetism and spin splitting", "method": {"name": "r²SCAN", "program": "dft", "known_error": "Its classing of a given order agreed with a second analysis for all 137 antiferromagnets in our tests, so it is as sure as the calculated order and structure."}, "notes": ["The remaining notes are on the crystal's structure and ground state.", "r²SCAN can give a metal moments that are too large, or that the real one lacks, and can choose the wrong order."], "values": {"is_altermagnet": false, "largest_spin_moment_within_a_sphere_μB": 1.43}, "structure": {"cell": {"a": 3.884, "c": 4.022}, "sites": [["Nb", "1a", 0, 0, 0], ["V", "1c", 0.5, 0.5, 0], ["Pd", "2e", 0, 0.5, 0.5]], "relaxed_in": "r²SCAN", "starting_structure": "a calculated one from the Alexandria database"}, "ground_state": {"method": "r²SCAN", "program": "dft", "energy_above_hull_meV_per_atom": 96, "magnetic_order": "antiferromagnetic"}, "notes_on_the_results": {"notes": ["In the calculated order, spins are opposed in all of the V–V pairs at 3.88 Å and in all at 4.02 Å. The real crystal's pattern can be another.", "It isn't an altermagnet, since a translation takes one spin's atoms to the other's, which makes the two spins' bands the same at every k-point. None of the orders that were searched is one."]}}